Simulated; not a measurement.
{"formula": "TlPaOBr4", "space_group": "C2/m", "property": "band gap", "method": {"name": "HSE06, without phonons or spin–orbit coupling, but for the values that name the coupling", "program": "dft", "known_error": "In our three tests on gaps that end in an empty f level, HSE06 without spin–orbit coupling lay 0 to 1.1 eV above the measured optical gap."}, "notes": ["HSE06's band edges were sought on its k-mesh, at points where the ground state's bands lie at or near their edges, and where its own levels pointed to a narrower gap. So a place that symmetry doesn't fix is usually taken from those bands, and is only rough.", "The change that spin–orbit coupling makes to the gap is from HSE06 made self-consistent with it.", "In our tests on five halides of Tl or Pb, HSE06's gap with the coupling was 0.4 to 1.0 eV narrower than the measured one.", "Coordinates of k are in the reciprocal axes of the conventional cell.", "The remaining notes are on the crystal's structure and ground state.", "Few compounds of Pa have been made, so a missing competing phase is likelier than usual."], "structure": {"cell": {"a": 13.398, "b": 4.147, "c": 7.993, "beta": 107.53}, "sites": [["Tl", "2a", 0, 0, 0], ["Pa", "2d", 0, 0.5, 0.5], ["O", "2c", 0, 0, 0.5], ["Br", "4i", 0.3512, 0, 0.174], ["Br", "4i", 0.3531, 0, 0.6787]], "relaxed_in": "r²SCAN+rVV10", "starting_structure": "a calculated one, made by putting other elements into a structure from the Materials Project or the Crystallography Open Database and relaxing it with the learned potential PET-OMat"}, "values": {"band_gap_eV": 3.31, "gap_type": "indirect", "valence_top_at": "zone-boundary point k = (0, 0, 0.5)", "conduction_bottom_at": "zone-boundary point k = (0.5, 0.5, −0.5)", "least_direct_gap_eV": 3.49, "least_direct_gap_at": "near k = (0, 0.14, 0.5)", "band_gap_with_spin_orbit_eV": 3.05, "least_direct_gap_with_spin_orbit_eV": 3.28}, "ground_state": {"method": "r²SCAN+rVV10", "program": "dft", "energy_above_hull_meV_per_atom": 0, "band_gap_eV": 2.25, "band_gap_with_spin_orbit_eV": 2.01, "magnetic_order": "none"}, "run_times": {"this_property": ["HSE06 single point with band energies, 2 runs (7 atoms): 43 s (30 k-points, bands at 2 k-points) and 81 s (60 k-points, bands at 5 k-points) on 16 vCPUs (AMD EPYC).", "HSE06+SOC single point with band energies (7 atoms, 30 k-points, bands at 2 k-points): 1.7 min on 16 vCPUs (AMD EPYC).", "Together these used 61 vCPU-minutes."]}}